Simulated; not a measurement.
{"formula": "Ag2NpI6", "space_group": "R3", "property": "refractive index and optical absorption", "method": {"name": "r²SCAN+rVV10 by independent particles, moved to HSE06's gap, without excitons, local fields, phonons or spin–orbit coupling", "program": "dft", "known_error": "We have no test on magnets, and in our tests on 54 other crystals with direct gaps over 1.2 eV, it missed the refractive index measured below the gap by 3% on average."}, "notes": ["In a magnet one shift for all transitions is crude, and those within an ion's own shell, which colour many such crystals, are missing. With Np, spin–orbit coupling could lower the edge by anything from almost nothing to about 1.2 eV, and no value from this spectrum is corrected for that. If p, d or f levels of Np and I form a band edge, spin–orbit coupling mixes them, which can brighten a weak or forbidden transition, though not one that parity forbids. r²SCAN+rVV10 misplaces the f levels of Np, so the transitions from or to them are unreliable.", "Spin–orbit coupling, which is left out, splits a partly filled f shell, and may change the gap and this spectrum markedly.", "The onsets share the error of HSE06's gap. We have no test on such magnets, and in our tests on four magnetic dioxides of actinides HSE06 missed the measured gap by 0.3 eV on average.", "The remaining notes are on the crystal's structure and ground state.", "A partly filled 5f shell has several states in r²SCAN, and a calculation can end in one that is up to 0.1 eV per atom above the lowest, with another gap and another ranking of the magnetic orders.", "The ground state's moments on neptunium are the spins alone, without the orbital moments that spin–orbit coupling brings. The real moments on neptunium, and their order, may be quite different, or they may vanish.", "r²SCAN puts the filled 5f levels of neptunium too high and the empty ones too low, so the real gap may be much wider than r²SCAN's, as it was by 1.5 to 2 eV in our tests of three dioxides.", "r²SCAN+rVV10 can choose the wrong magnetic order, or give one to a crystal that really has none."], "caution": "Some of these results are doubtful; see the notes after them.", "structure": {"cell": {"a": 7.332, "c": 20.896}, "sites": [["Ag", "3a", 0, 0, 0], ["Ag", "3a", 0, 0, 0.1617], ["Np", "3a", 0, 0, 0.3314], ["I", "9b", -0.0062, 0.6527, 0.0821], ["I", "9b", -0.0009, 0.3367, 0.9139]], "relaxed_in": "r²SCAN+rVV10", "starting_structure": "a calculated one from the Open Quantum Materials Database"}, "values": {"refractive_index_at_long_wavelengths": 2.41, "electronic_permittivity": 5.81, "refractive_index_at_589_nm": 2.31, "refractive_index_at_589_nm_by_polarisation": {"across c": 2.26, "along c": 2.41}, "birefringence_at_long_wavelengths": 0.026, "birefringence_at_589_nm": 0.189, "abbe_number": null, "onset_of_direct_absorption_at_1_per_μm_eV": 1.64, "onset_above_band_gap_eV": 0.06, "onset_of_direct_absorption_at_10_per_μm_eV": 1.72, "direct_absorption_at_589_nm_per_μm": 6.4, "efficiency_of_an_ideal_solar_cell_0.5_μm_thick_by_direct_absorption_percent": 28.7}, "ground_state": {"method": "r²SCAN+rVV10", "program": "dft", "energy_above_hull_meV_per_atom": 0, "magnetic_order": "antiferromagnetic", "kind_of_order_is_decided_in_this_method": false}, "notes_on_the_results": {"notes": ["Every transition is moved up by 0.75 eV, which makes the least direct gap 1.64 eV, as in HSE06. The band gap in HSE06 is 1.58 eV, and without phonons nothing is absorbed between the two.", "The transition across r²SCAN+rVV10's least direct gap is weak: its Kane energy 2|p|²/m is 0.03 eV, as a mean over polarisations (0.01 across c and 0.06 along c). The first transition at that point whose mean Kane energy is 1 eV or more lies 2.95 eV higher. But absorption is strong just above that gap, so the transition across the least direct gap doesn't describe the edge.", "The polarisations' onsets lie close together: their spread, from where one reaches 1 per μm to where all do, is 0.01 eV.", "Up to 9 eV, the mean ε₂, smoothed by 0.1 eV, has peaks of 2.7 at 1.8 eV, 1.9 at 3.0 eV, 5.0 at 5.6 eV and 6.7 at 7.6 eV.", "Light of 589 nm lies above the direct gap, so the index there is the real part of a complex one, which we haven't tested and which can change fast with the wavelength. The mean index doesn't rise from 656 nm to 486, where it is 2.46 and 2.44, so it has no Abbe number.", "Sunlight (AM1.5G) offers 26.2 mA/cm² above the band gap of 1.58 eV, of which a film 500 nm thick on a mirror, with no reflection at its front, absorbs 24.4 by direct transitions. With only the radiative loss of a perfect absorber with that gap, a film's efficiency would be 28.7%.", "The order of its spins splits polarisations that the given structure makes alike, so the spread of the onsets is unsure, and the birefringence may owe something to that order.", "The remaining notes are on the crystal's structure and ground state.", "The crystal's relaxation moved far from the starting structure.", "The crystal's strongest bonds, judged by their lengths, formed layers before its relaxation, and now form a three-dimensional network.", "The magnetic order is undecided, since the lowest states are too close to rank with confidence.", "The gap depends on the order: in r²SCAN+rVV10 and on the same k-points, another state, with a net moment of 3.0 μB per formula unit, has a gap that is 0.07 eV narrower.", "The ground state's band edges weren't searched for again with spin–orbit coupling, so its gap with that may be too wide."]}, "run_times": {"this_property": ["HSE06 single point with band energies, 2 runs (18 atoms, 18 k-points, bands at 11 k-points, spin-polarised): 25 to 41 min each on 32 vCPUs (Intel Xeon).", "PBEsol+U single point, 2 runs (18 atoms, 4 k-points, spin-polarised): 3.6 to 19 min each on 4 vCPUs (Intel Xeon).", "PBEsol+U search for the lowest filling of the orbitals (18 atoms, 4 k-points, spin-polarised, light settings): 16 min on 4 vCPUs (Intel Xeon).", "r²SCAN+rVV10 single point with independent-particle optics (18 atoms, 64 k-points, 134 empty bands, k·p interpolation between the k-points, spin-polarised): 52 min on 32 vCPUs (Intel Xeon).", "r²SCAN+rVV10 single point with independent-particle optics (18 atoms, 64 k-points, 1 k-point for the optics, 55 empty bands, spin-polarised): 22 min on 16 vCPUs (Intel Xeon).", "Together these used 71 vCPU-hours."]}}